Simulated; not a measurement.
{"material": "amorphous BeZrO₃ on GaN", "family": "amorphous insulators on GaN and silicon carbide", "design": {"channel": "GaN", "host": "Zr", "guest": "Be", "share": 0.5, "nitrogen": 0}, "what": "one cell of amorphous BeZrO₃", "formula": "Be23Zr23O69", "method": "Quenched from the melt with the learned potential PET-MAD, which also gave the vibrations, and relaxed with its cell in r²SCAN (our DFT code). The gap with vibrations is from one snapshot, so its difference from the gap at rest is noisy. A gap is at Γ. It passes over one filled level for every 20 anions, and up to as many empty ones that are spread over fewer than ten atoms. The optical permittivity is from r²SCAN in VASP.", "check_against_measurements": {"summary": "Barriers for holes were compared with 18 photoemission values from three groups, mostly of simple oxides on GaN. A change of insulator within one group's values was 0.63 eV off, against 1.03 eV for predicting no change, but among the metal oxides alone it was hardly better than predicting no change. Barriers for electrons failed the same check (1.6 eV off, no better than no change), and oxynitrides, the interface's own dipole and the other properties are unchecked.", "properties": {"barrier for holes": {"bar": "missed, with an error in a change of 0.63 eV, where 0.5 was allowed and predicting no change gives 1.03", "least_change_taken_as_resolved": "0.65 eV"}}, "failed": {"barrier for electrons": "an error in a change of 1.63 eV, against a bar of 0.50 and 1.60 for predicting no change"}}, "known_limit": "Against 12 measured cases on GaN and SiC, ten of this method's conduction edges were within about 0.8 eV, as often high as low. MgO's was about 3 eV too low, and that of an oxide of Al and Ti 1.5 eV too high. So a change in the barrier for electrons between insulators was no better than predicting none.", "caveats": ["By our own rule, a cell is partly crystallised if its cations' strongest Bragg peak is over half a perfect crystal's. Glassy ones have 0.15 to 0.4 of it, and some lie between.", "The hybrid's gaps of these glasses can miss those of real films by about 2 eV either way. Silica's is 9.9 eV against a measured 8.9 (Afanas'ev and Stesmans, 2000), and MgO's barriers on GaN are 2.3 eV for holes and 0.1 for electrons, against a measured 1.2 and 2.8 (Supardan and colleagues, 2019)."], "quench_ps": 14.1, "partly_crystallised": false, "density_g_cm3": 4.364, "optical_permittivity_zz": 3.873, "gap_ev": {"r2scan": 4.399, "hse06": 5.534, "dielectric_dependent_pbe0": 6.386, "dielectric_dependent_pbe0_with_vibrations": 6.041}, "cations": {"Be": {"anions_around": 3.609, "median_bond_angstrom": 1.596}, "Zr": {"anions_around": 6.565, "median_bond_angstrom": 2.138}}, "largest_force_left_ev_angstrom": 0.034, "structure_from_learned_potential": {"lattice_angstrom": [[10.91, 0.0, 0.0], [0.0, 10.91, 0.0], [0.0, 0.0, 10.91]], "sites_fractional": [["Be", 0.0886, 0.743, 0.8047], ["O", 0.2026, 0.0114, 0.1324], ["O", 0.6512, 0.9817, 0.2601], ["O", 0.273, 0.5324, 0.9444], ["O", 0.6864, 0.1977, 0.5775], ["O", 0.8522, 0.5438, 0.7211], ["Be", 0.202, 0.9569, 0.4519], ["Be", 0.6075, 0.2754, 0.6697], ["O", 0.7765, 0.9711, 0.4955], ["Zr", 0.702, 0.2389, 0.9261], ["O", 0.9475, 0.0019, 0.7062], ["O", 0.5352, 0.4979, 0.259], ["Zr", 0.2151, 0.6447, 0.0883], ["Zr", 0.0064, 0.316, 0.8994], ["Zr", 0.6011, 0.8121, 0.6943], ["O", 0.8896, 0.9615, 0.9645], ["O", 0.3382, 0.5161, 0.1558], ["Zr", 0.3507, 0.2227, 0.394], ["O", 0.6152, 0.4127, 0.9238], ["O", 0.4143, 0.9437, 0.1724], ["Be", 0.7913, 0.627, 0.8154], ["Be", 0.1835, 0.5716, 0.8449], ["O", 0.1513, 0.3349, 0.0403], ["O", 0.7709, 0.1064, 0.8065], ["Be", 0.087, 0.1455, 0.4721], ["Be", 0.2587, 0.8353, 0.8444], ["O", 0.9587, 0.4658, 0.0093], ["O", 0.5285, 0.8859, 0.8594], ["O", 0.0109, 0.7065, 0.6858], ["O", 0.9652, 0.4823, 0.423], ["O", 0.3188, 0.0189, 0.3715], ["O", 0.3796, 0.3301, 0.0052], ["O", 0.3266, 0.4055, 0.3668], ["O", 0.3516, 0.1771, 0.195], ["Zr", 0.0059, 0.5151, 0.6117], ["Zr", 0.3, 0.6715, 0.5838], ["O", 0.8312, 0.3246, 0.8073], ["O", 0.2506, 0.7817, 0.2082], ["O", 0.4268, 0.0857, 0.9856], ["Be", 0.0323, 0.4277, 0.1297], ["Be", 0.2713, 0.4198, 0.0286], ["O", 0.1093, 0.4584, 0.7769], ["Zr", 0.5269, 0.5249, 0.7843], ["O", 0.7048, 0.3747, 0.3606], ["O", 0.1666, 0.5773, 0.5028], ["O", 0.2318, 0.6957, 0.7618], ["Zr", 0.8684, 0.1813, 0.6615], ["Be", 0.2851, 0.8855, 0.1074], ["O", 0.735, 0.7537, 0.577], ["O", 0.0444, 0.2224, 0.7339], ["Be", 0.9729, 0.076, 0.0076], ["Be", 0.9592, 0.6, 0.9638], ["Zr", 0.1381, 0.0412, 0.7508], ["Zr", 0.3959, 0.828, 0.3374], ["O", 0.8669, 0.3643, 0.5882], ["Be", 0.3085, 0.0419, 0.2286], ["O", 0.3079, 0.9487, 0.7621], ["O", 0.1633, 0.2266, 0.3757], ["Zr", 0.4553, 0.0553, 0.801], ["Be", 0.911, 0.2134, 0.1696], ["Be", 0.0853, 0.0112, 0.2177], ["O", 0.8852, 0.2203, 0.0175], ["Be", 0.8411, 0.9857, 0.8272], ["O", 0.7035, 0.8323, 0.0411], ["O", 0.558, 0.2153, 0.7899], ["O", 0.0877, 0.9498, 0.3451], ["O", 0.5447, 0.1798, 0.3443], ["O", 0.6341, 0.4171, 0.6777], ["O", 0.9303, 0.7839, 0.4539], ["O", 0.4076, 0.641, 0.386], ["O", 0.5474, 0.9925, 0.6432], ["O", 0.6674, 0.0838, 0.0334], ["O", 0.3125, 0.8078, 0.9858], ["O", 0.5536, 0.8642, 0.4404], ["O", 0.676, 0.6337, 0.3598], ["O", 0.3626, 0.4721, 0.6964], ["Zr", 0.7925, 0.9758, 0.137], ["O", 0.5172, 0.7429, 0.207], ["Zr", 0.508, 0.4409, 0.0755], ["Zr", 0.7377, 0.8048, 0.3902], ["Zr", 0.2626, 0.1741, 0.014], ["O", 0.1064, 0.5336, 0.1989], ["O", 0.1276, 0.3637, 0.5554], ["Zr", 0.8745, 0.3168, 0.3974], ["Zr", 0.5227, 0.7839, 0.0228], ["O", 0.1137, 0.8785, 0.8381], ["O", 0.6546, 0.6551, 0.7958], ["O", 0.2803, 0.1817, 0.8113], ["O", 0.8687, 0.8541, 0.2549], ["O", 0.9722, 0.0705, 0.1567], ["O", 0.9849, 0.3312, 0.2336], ["O", 0.3716, 0.2323, 0.5732], ["O", 0.9473, 0.1671, 0.4836], ["Be", 0.7825, 0.4227, 0.6955], ["Be", 0.6677, 0.2668, 0.2705], ["O", 0.1536, 0.0496, 0.5587], ["O", 0.7946, 0.193, 0.2572], ["Zr", 0.1365, 0.4281, 0.3667], ["O", 0.8531, 0.6803, 0.9287], ["Be", 0.3897, 0.5155, 0.299], ["O", 0.0867, 0.6581, 0.9345], ["Be", 0.5405, 0.6411, 0.3017], ["Be", 0.8038, 0.8142, 0.9338], ["Zr", 0.619, 0.0512, 0.4775], ["Be", 0.9787, 0.8616, 0.3487], ["O", 0.6049, 0.2867, 0.1351], ["O", 0.2718, 0.827, 0.4915], ["O", 0.4717, 0.6834, 0.6626], ["O", 0.7785, 0.8586, 0.788], ["Be", 0.6536, 0.4975, 0.3394], ["Zr", 0.8959, 0.8357, 0.6264], ["O", 0.089, 0.1238, 0.9373], ["Zr", 0.5313, 0.0999, 0.157], ["Zr", 0.2523, 0.3288, 0.6828], ["O", 0.5071, 0.6105, 0.9781]]}, "structure_after_r2scan": {"lattice_angstrom": [[11.194, 0.018, -0.124], [0.018, 10.962, -0.076], [-0.124, -0.076, 10.574]], "sites_fractional": [["Be", 0.0891, 0.7449, 0.8057], ["O", 0.2062, 0.0066, 0.1315], ["O", 0.6542, 0.9863, 0.2686], ["O", 0.2687, 0.5318, 0.9465], ["O", 0.6908, 0.2006, 0.5698], ["O", 0.8523, 0.5428, 0.7281], ["Be", 0.1988, 0.9516, 0.4512], ["Be", 0.6111, 0.2767, 0.6633], ["O", 0.7779, 0.9674, 0.5032], ["Zr", 0.6977, 0.2381, 0.9217], ["O", 0.9461, 1.0, 0.7092], ["O", 0.5306, 0.4942, 0.2631], ["Zr", 0.2153, 0.6435, 0.0936], ["Zr", 0.0058, 0.3139, 0.9047], ["Zr", 0.602, 0.8147, 0.6842], ["O", 0.887, 0.963, 0.969], ["O", 0.3336, 0.5123, 0.161], ["Zr", 0.3475, 0.216, 0.4009], ["O", 0.6139, 0.4142, 0.9223], ["O", 0.4168, 0.9459, 0.177], ["Be", 0.79, 0.6302, 0.8192], ["Be", 0.1797, 0.5738, 0.8467], ["O", 0.1577, 0.3316, 0.0311], ["O", 0.7694, 0.1039, 0.8031], ["Be", 0.087, 0.1485, 0.4714], ["Be", 0.2582, 0.8362, 0.8441], ["O", 0.9565, 0.4707, 0.0109], ["O", 0.5245, 0.888, 0.8533], ["O", 0.0074, 0.7052, 0.6873], ["O", 0.9716, 0.4808, 0.4246], ["O", 0.3121, 0.0149, 0.375], ["O", 0.3785, 0.331, 0.0041], ["O", 0.3263, 0.4009, 0.374], ["O", 0.3494, 0.1753, 0.1961], ["Zr", 0.005, 0.5162, 0.6174], ["Zr", 0.3026, 0.6664, 0.5853], ["O", 0.8259, 0.3219, 0.8078], ["O", 0.2566, 0.7832, 0.2114], ["O", 0.4274, 0.0896, 0.984], ["Be", 0.0147, 0.446, 0.1419], ["Be", 0.2714, 0.4195, 0.0316], ["O", 0.1082, 0.4601, 0.7791], ["Zr", 0.5343, 0.5293, 0.7768], ["O", 0.7212, 0.3831, 0.336], ["O", 0.1685, 0.5715, 0.5074], ["O", 0.2286, 0.6954, 0.762], ["Zr", 0.8667, 0.1773, 0.6606], ["Be", 0.2896, 0.8832, 0.1069], ["O", 0.7369, 0.7483, 0.5736], ["O", 0.0353, 0.2217, 0.737], ["Be", 0.9767, 0.0723, 0.0091], ["Be", 0.9595, 0.6047, 0.9637], ["Zr", 0.1348, 0.041, 0.7522], ["Zr", 0.3961, 0.8283, 0.3435], ["O", 0.8691, 0.365, 0.5887], ["Be", 0.311, 0.0396, 0.229], ["O", 0.3035, 0.9508, 0.7622], ["O", 0.1626, 0.2238, 0.3725], ["Zr", 0.4499, 0.0555, 0.7946], ["Be", 0.9231, 0.2124, 0.1671], ["Be", 0.0913, 0.005, 0.2173], ["O", 0.8902, 0.2162, 0.0162], ["Be", 0.8392, 0.9855, 0.8273], ["O", 0.698, 0.8386, 0.0431], ["O", 0.5605, 0.2147, 0.7844], ["O", 0.0872, 0.9366, 0.3428], ["O", 0.5243, 0.1658, 0.3547], ["O", 0.6389, 0.4172, 0.6712], ["O", 0.9253, 0.7788, 0.4496], ["O", 0.4084, 0.6391, 0.3904], ["O", 0.5461, 0.9967, 0.6395], ["O", 0.665, 0.086, 0.0346], ["O", 0.3165, 0.8062, 0.9841], ["O", 0.5575, 0.859, 0.4459], ["O", 0.6733, 0.6345, 0.3533], ["O", 0.366, 0.4776, 0.6954], ["Zr", 0.7944, 0.9924, 0.1422], ["O", 0.5111, 0.7408, 0.2059], ["Zr", 0.5028, 0.4425, 0.0711], ["Zr", 0.7376, 0.804, 0.384], ["Zr", 0.261, 0.1732, 0.0148], ["O", 0.105, 0.5379, 0.204], ["O", 0.1295, 0.358, 0.5594], ["Zr", 0.88, 0.3205, 0.3995], ["Zr", 0.5249, 0.7835, 0.0175], ["O", 0.1161, 0.879, 0.8395], ["O", 0.6568, 0.6607, 0.797], ["O", 0.2733, 0.1825, 0.8113], ["O", 0.8651, 0.8588, 0.2499], ["O", 0.9804, 0.0717, 0.1617], ["O", 0.9851, 0.3347, 0.2312], ["O", 0.3693, 0.2317, 0.5854], ["O", 0.9493, 0.1671, 0.4786], ["Be", 0.7847, 0.4216, 0.6983], ["Be", 0.6988, 0.2834, 0.2354], ["O", 0.1497, 0.0492, 0.5573], ["O", 0.8018, 0.1899, 0.2449], ["Zr", 0.1417, 0.424, 0.371], ["O", 0.8535, 0.6859, 0.9358], ["Be", 0.3894, 0.5095, 0.3058], ["O", 0.0855, 0.66, 0.9373], ["Be", 0.5354, 0.6399, 0.3033], ["Be", 0.7989, 0.8172, 0.9397], ["Zr", 0.6221, 0.05, 0.474], ["Be", 0.9753, 0.8574, 0.3454], ["O", 0.6051, 0.2872, 0.1282], ["O", 0.2729, 0.8241, 0.495], ["O", 0.4742, 0.6862, 0.6605], ["O", 0.776, 0.8602, 0.7876], ["Be", 0.6538, 0.4992, 0.3339], ["Zr", 0.8923, 0.8346, 0.6265], ["O", 0.0895, 0.1192, 0.9406], ["Zr", 0.5286, 0.1011, 0.1595], ["Zr", 0.2558, 0.3353, 0.6909], ["O", 0.5019, 0.6085, 0.9713]]}, "run_times": ["r²SCAN and HSE06 on the channel's crystal in our DFT code (4 atoms): 11 s on 16 vCPUs (Intel Xeon).", "melt, quench and vibrations of the glass with PET-MAD, 6 runs (115 atoms): 1,049 to 3,280 s each on 4 vCPUs (AMD EPYC, Intel Xeon).", "r²SCAN relaxation of the glass in our DFT code, 6 runs (115 atoms): 118 to 645 s each on 16 vCPUs (AMD EPYC, Intel Xeon).", "levels of the glass in our DFT code, once with HSE06 and twice with dielectric-dependent PBE0, 6 runs (115 atoms): 189 to 731 s each on 16 vCPUs (AMD EPYC, Intel Xeon).", "melt and quench of the insulator on the channel with PET-MAD, 10 runs (297 atoms): 646 to 1,842 s each on 16 vCPUs (AMD EPYC, Intel Xeon).", "r²SCAN relaxation of the stack in our DFT code, 10 runs (387 atoms): 262 to 684 s each on 16 vCPUs (AMD EPYC, Intel Xeon)."]}